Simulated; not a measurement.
{"material": "amorphous Si₀.₇Al₀.₃O₀.₇₄N₀.₇₄ on monolayer MoS₂", "family": "amorphous insulators on monolayer channels", "design": {"channel": "MoS2", "host": "Si", "guest": "Al", "share": 0.3, "nitrogen": 0.5}, "what": "one periodic stack of amorphous Si₀.₇Al₀.₃O₀.₇₄N₀.₇₄ and monolayer MoS₂, with two interfaces", "formula": "Al17Mo12H8N43O43S24Si39", "method": "A stack is periodic, with one perfect trigonal prismatic sheet of 12 formula units between the two faces of a film of the insulator. The film was melted and quenched alone by the learned potential PET-MAD, with every mass set to 25 u, and four hydrogens on each face, which extra anions balance (two H₂O in an oxide). Restraints kept it within 21 Å, the anions apart, and each hydrogen on an anion near its face. That potential, with D3's dispersion, laid the sheet on the film and set the stack's height. Then r²SCAN+rVV10 relaxed its atoms for up to about eight steps at Γ, and r²SCAN at one other k-point lined up the sheet and the film's middle by the potentials at their atoms. The insulator's edges are medians over 6 cells of the glass alone, which PET-MAD quenched and r²SCAN relaxed. They are from PBE0 with 1/ε∞ of exact exchange, in one snapshot of PET-MAD's zero-point and 300 K vibrations. The sheet is cut from the 2H crystal, as r²SCAN+rVV10 relaxes that. Its edges are the free sheet's in HSE06, each moved as spin–orbit coupling moves r²SCAN's. The code is our DFT code, but for the crystal, the spin–orbit shifts and the glass's ε∞, which are VASP's. VASP is version 6.6.1, in our patched build r9 for the channel, and its unpatched build for the permittivity. Stacks and cells of the glass are tested by their structures, with limits of our own, and those that fail are left out of the means. A stack fails if its film flew apart in the melt, if its film is polarised, if it holds a molecule of N₂, or if it partly crystallised. A cell of the glass fails for either of the last two reasons, and also counts as partly crystallised if neighbouring cations' bond-order vectors q₆ overlap by over 0.5 on average. One with a bond between two anions is also run in r²SCAN on 2×2×2 k-points, and fails unless it has a gap of at least 0.5 eV there. Any that fail several tests are counted under only one. The method's own check against measurements was made without these tests. A film counts as polarised if its ions' formal charges, such as −2 for O, add up to a dipole of over 15 e Å, or if its potential varies by over 1 eV with depth. That potential is r²SCAN's at the atoms, less the bulk glass's, averaged over each of six layers 3 Å deep, and without the part that the two surfaces share in the median of this design's films.", "check_against_measurements": {"summary": "This method failed its check, against 20 barriers for holes by photoemission on MoS₂ and WS₂ of one or more layers. A change of insulator was 1.31 eV off (root mean square), where 0.5 was allowed and predicting no change gives 1.28. The values were 1.0 eV off, and the worst, one each of TiO₂ and ZnO, 2.5 eV. Three changes of channel on silica were 0.95 eV off, against 0.57. Six conduction edges by internal photoemission were from 0.4 eV too low to 1.4 eV too high. These figures are from before hydrogen was tethered to the anions in the melt. The channel's gap, which the barrier for electrons subtracts, is unchecked, as are the density, the permittivity and the bonds.", "properties": {}}, "caveats": ["A stack has a gap if r²SCAN gives it over 0.3 eV at its one k-point. The others are averaged in, and the mean is unsound if they are the majority.", "By our own rule, a cell is partly crystallised if its cations' strongest Bragg peak is over half a perfect crystal's. Glassy ones have 0.15 to 0.4 of it, and some lie between.", "The hybrid's gaps of these glasses can miss those of real films by about 2 eV either way. Silica's is 9.9 eV against a measured 8.9 (Afanas'ev and Stesmans, 2000).", "The quick quench leaves defects in some films, such as molecules of water, or silicon with under four anions."], "caution": "Some of these results are doubtful; see the notes after them.", "against_photoemission": "This very pair wasn't compared. In the check's SiO₂ on monolayer MoS₂, the insulator's conduction edge over the channel's valence edge is 1.41 eV above one group's measured value. In the check's SiO₂ on multilayer MoS₂, the insulator's conduction edge over the channel's valence edge is 0.97 eV above one group's measured value. Nitrogen moves the valence edge, and this design may miss by another amount.", "this_stack": {"electron_barrier_ev": 2.98, "hole_barrier_ev": 0.889, "r2scan_gap_at_one_k_point_ev": 1.192}, "mean_of_all_stacks": {"electron_barrier_ev": 2.724, "hole_barrier_ev": 1.15, "percent_with_a_gap": 83.333}, "stacks_in_the_mean": "6 of 16", "partly_crystallised": false, "strongest_bragg_peak_of_the_cations": 0.199, "closest_pair_across_without_hydrogen": {"atoms": "S–O", "angstrom": 3.02}, "hydrogens_on_no_anion": 0, "oxygens_with_two_or_more_hydrogens": 0, "silicons_with_under_four_anions": 3, "quench_ps": 14.1, "structure_from_learned_potential": {"lattice_angstrom": [[11.0, 0.0, 0.0], [-5.5, 9.526, 0.0], [0.0, 0.0, 28.074]], "sites_fractional": [["Mo", 0.1746, 0.6719, 0.0581], ["S", 0.8418, 0.3397, 0.003], ["S", 0.8415, 0.3382, 0.1136], ["Mo", 0.3414, 0.0053, 0.0577], ["S", 0.0078, 0.6719, 0.003], ["S", 0.0091, 0.6734, 0.1138], ["Mo", 0.1739, 0.1717, 0.0574], ["S", 0.8416, 0.8391, 0.003], ["S", 0.8423, 0.8406, 0.1138], ["Mo", 0.3413, 0.5059, 0.0578], ["S", 0.0078, 0.1726, 0.0024], ["S", 0.0085, 0.1725, 0.1133], ["Mo", 0.5085, 0.8395, 0.0576], ["S", 0.1744, 0.5057, 0.0025], ["S", 0.1748, 0.5057, 0.1135], ["Mo", 0.5075, 0.338, 0.0581], ["S", 0.1742, 0.0048, 0.0024], ["S", 0.1753, 0.0061, 0.1129], ["Mo", 0.6751, 0.6743, 0.0586], ["S", 0.3417, 0.3391, 0.0023], ["S", 0.3396, 0.3368, 0.1125], ["Mo", 0.8417, 0.006, 0.058], ["S", 0.5088, 0.6727, 0.0026], ["S", 0.508, 0.6743, 0.113], ["Mo", 0.675, 0.172, 0.0579], ["S", 0.3409, 0.8384, 0.0025], ["S", 0.3417, 0.8394, 0.1131], ["Mo", 0.843, 0.506, 0.0588], ["S", 0.5085, 0.1723, 0.0025], ["S", 0.5079, 0.1716, 0.1132], ["Mo", 0.0079, 0.8387, 0.0582], ["S", 0.6768, 0.5076, 0.0048], ["S", 0.6743, 0.5059, 0.1137], ["Mo", 0.0084, 0.3391, 0.0581], ["S", 0.6756, 0.0062, 0.0022], ["S", 0.6749, 0.006, 0.1132], ["Si", 0.3346, 0.8477, 0.4052], ["N", 0.4158, 0.8232, 0.454], ["Al", 0.9254, 0.6419, 0.8165], ["N", 0.8895, 0.9367, 0.667], ["N", 0.584, 0.7719, 0.5], ["Si", 0.906, 0.0951, 0.8193], ["N", 0.7823, 0.6696, 0.8366], ["N", 0.887, 0.3035, 0.5076], ["O", 0.1034, 0.7361, 0.821], ["Al", 0.8445, 0.6919, 0.5469], ["O", 0.0728, 0.1605, 0.8398], ["Si", 0.5689, 0.5752, 0.4204], ["O", 0.5938, 0.3814, 0.624], ["N", 0.5204, 0.2056, 0.3588], ["N", 0.9674, 0.9392, 0.4303], ["O", 0.6117, 0.7723, 0.6275], ["N", 0.405, 0.5081, 0.2114], ["Si", 0.5085, 0.6435, 0.2512], ["O", 0.8205, 0.0283, 0.4994], ["Si", 0.2327, 0.1249, 0.3026], ["Al", 0.8296, 0.14, 0.5465], ["N", 0.9652, 0.682, 0.4029], ["O", 0.3421, 0.6937, 0.6443], ["O", 0.6523, 0.6433, 0.2664], ["Al", 0.4017, 0.2608, 0.3855], ["Si", 0.2959, 0.4006, 0.2557], ["N", 0.5616, 0.8196, 0.2386], ["O", 0.5948, 0.4521, 0.9009], ["N", 0.264, 0.6106, 0.8134], ["O", 0.7161, 0.9646, 0.423], ["Si", 0.0264, 0.3397, 0.4685], ["O", 0.0799, 0.7168, 0.6493], ["N", 0.2127, 0.1606, 0.3617], ["Si", 0.7261, 0.784, 0.8159], ["Si", 0.9964, 0.9851, 0.6099], ["Si", 0.3085, 0.1105, 0.5715], ["Si", 0.7554, 0.2834, 0.8223], ["Si", 0.9129, 0.5225, 0.4191], ["O", 0.3256, 0.2752, 0.275], ["Al", 0.3465, 0.3843, 0.598], ["O", 0.9814, 0.219, 0.3263], ["Al", 0.2209, 0.7213, 0.6738], ["O", 0.5415, 0.6675, 0.8205], ["N", 0.4425, 0.4982, 0.6483], ["Si", 0.889, 0.3055, 0.3308], ["N", 0.0387, 0.484, 0.4388], ["Al", 0.107, 0.2494, 0.3771], ["Al", 0.9348, 0.438, 0.5585], ["N", 0.1624, 0.0442, 0.6036], ["O", 0.5687, 0.4027, 0.8115], ["N", 0.3346, 0.203, 0.4483], ["O", 0.1168, 0.5508, 0.5558], ["Si", 0.3914, 0.08, 0.4636], ["O", 0.6927, 0.9059, 0.322], ["N", 0.3798, 0.9244, 0.8138], ["O", 0.9934, 0.4637, 0.3501], ["N", 0.1785, 0.3807, 0.4997], ["N", 0.5934, 0.4512, 0.7215], ["Si", 0.135, 0.5281, 0.3873], ["N", 0.996, 0.2009, 0.4306], ["N", 0.7814, 0.9399, 0.8379], ["Si", 0.9965, 0.1577, 0.2715], ["O", 0.9016, 0.2954, 0.5996], ["Al", 0.9043, 0.5988, 0.6419], ["N", 0.2284, 0.7078, 0.7379], ["Si", 0.5285, 0.1206, 0.5554], ["O", 0.8345, 0.071, 0.2529], ["N", 0.59, 0.1721, 0.8443], ["Al", 0.3884, 0.5379, 0.3551], ["Al", 0.7185, 0.2894, 0.4843], ["Al", 0.1618, 0.0321, 0.4161], ["Al", 0.6119, 0.95, 0.4829], ["N", 0.2732, 0.9537, 0.4244], ["O", 0.214, 0.4321, 0.7375], ["N", 0.5113, 0.6861, 0.3963], ["N", 0.7524, 0.6394, 0.6624], ["O", 0.7295, 0.6659, 0.4307], ["Al", 0.5983, 0.8788, 0.374], ["O", 0.2302, 0.694, 0.3803], ["Si", 0.7677, 0.7879, 0.6356], ["O", 0.8388, 0.3205, 0.2785], ["O", 0.4887, 0.4492, 0.3803], ["Si", 0.9032, 0.7584, 0.4386], ["N", 0.8767, 0.2358, 0.8348], ["Si", 0.2491, 0.7639, 0.7973], ["O", 0.5802, 0.0551, 0.2822], ["N", 0.9343, 0.0995, 0.7562], ["Al", 0.3207, 0.327, 0.4914], ["Si", 0.3795, 0.5562, 0.821], ["Si", 0.5787, 0.3318, 0.7608], ["O", 0.4545, 0.1696, 0.7631], ["N", 0.3514, 0.2776, 0.5516], ["N", 0.3754, 0.5475, 0.2926], ["O", 0.8721, 0.4561, 0.6794], ["O", 0.3098, 0.1379, 0.839], ["O", 0.1197, 0.3059, 0.2473], ["Si", 0.6656, 0.9668, 0.2735], ["O", 0.0041, 0.4561, 0.7627], ["O", 0.3177, 0.0369, 0.3005], ["N", 0.7477, 0.3884, 0.4279], ["Si", 0.2153, 0.4854, 0.548], ["N", 0.2166, 0.4366, 0.3802], ["O", 0.6317, 0.0492, 0.5444], ["Si", 0.1749, 0.5411, 0.7583], ["Si", 0.583, 0.4824, 0.6637], ["N", 0.761, 0.7946, 0.7533], ["O", 0.7637, 0.2086, 0.3666], ["O", 0.441, 0.1087, 0.6041], ["O", 0.0707, 0.0619, 0.2804], ["Si", 0.8631, 0.9504, 0.7256], ["Si", 0.5387, 0.6161, 0.5247], ["Si", 0.4604, 0.6992, 0.4555], ["N", 0.8709, 0.8309, 0.5868], ["O", 0.814, 0.4568, 0.8457], ["Al", 0.1058, 0.2462, 0.7307], ["N", 0.3737, 0.0475, 0.523], ["N", 0.7302, 0.3188, 0.764], ["Si", 0.4689, 0.0538, 0.3242], ["O", 0.881, 0.602, 0.7541], ["O", 0.9276, 0.737, 0.494], ["N", 0.4612, 0.9275, 0.3619], ["O", 0.3197, 0.3947, 0.8317], ["Si", 0.6678, 0.4354, 0.5715], ["O", 0.0498, 0.2409, 0.6725], ["N", 0.6419, 0.294, 0.5409], ["N", 0.853, 0.5395, 0.579], ["N", 0.3937, 0.5709, 0.5651], ["O", 0.2212, 0.2074, 0.7608], ["O", 0.1724, 0.3723, 0.5971], ["Si", 0.4481, 0.645, 0.625], ["O", 0.9489, 0.1084, 0.589], ["Si", 0.8707, 0.4492, 0.7355], ["Si", 0.2293, 0.2191, 0.8176], ["N", 0.6487, 0.5691, 0.5482], ["N", 0.5756, 0.1296, 0.4515], ["Si", 0.6477, 0.2297, 0.3983], ["Si", 0.881, 0.0294, 0.4447], ["Si", 0.6799, 0.4977, 0.8519], ["N", 0.4566, 0.5212, 0.471], ["Si", 0.0179, 0.2584, 0.6197], ["Al", 0.747, 0.6337, 0.7297], ["Si", 0.4254, 0.0999, 0.8165], ["H", 0.431, 0.4837, 0.18], ["H", 0.8884, 0.413, 0.2648], ["H", 0.5065, 0.8333, 0.2123], ["H", 0.7301, 0.7314, 0.2765], ["H", 0.5914, 0.1232, 0.8748], ["H", 0.4736, 0.9265, 0.8145], ["H", 0.6392, 0.4947, 0.9309], ["H", 0.967, 0.3175, 0.8476]]}, "structure_after_r2scan": {"lattice_angstrom": [[11.0, 0.0, 0.0], [-5.5, 9.526, 0.0], [0.0, 0.0, 28.074]], "sites_fractional": [["Mo", 0.1904, 0.6789, 0.0563], ["S", 0.857, 0.3462, 0.0008], ["S", 0.8572, 0.3448, 0.1122], ["Mo", 0.3567, 0.0125, 0.056], ["S", 0.0234, 0.6785, 0.0009], ["S", 0.0246, 0.6796, 0.1122], ["Mo", 0.1892, 0.1781, 0.0556], ["S", 0.8567, 0.8457, 0.0006], ["S", 0.8573, 0.8468, 0.1122], ["Mo", 0.357, 0.5123, 0.056], ["S", 0.0227, 0.1788, 0.0002], ["S", 0.0235, 0.1786, 0.1117], ["Mo", 0.5236, 0.8462, 0.0559], ["S", 0.1902, 0.5123, 0.0005], ["S", 0.1906, 0.5121, 0.1118], ["Mo", 0.5231, 0.3449, 0.0562], ["S", 0.1893, 0.0112, 0.0003], ["S", 0.1901, 0.0125, 0.1116], ["Mo", 0.6906, 0.6805, 0.0567], ["S", 0.3568, 0.3454, 0.0002], ["S", 0.3553, 0.3434, 0.1109], ["Mo", 0.8567, 0.0125, 0.0561], ["S", 0.5242, 0.6794, 0.0004], ["S", 0.5234, 0.6802, 0.1115], ["Mo", 0.6901, 0.1792, 0.0562], ["S", 0.3565, 0.8455, 0.0004], ["S", 0.3572, 0.8462, 0.1117], ["Mo", 0.8582, 0.5124, 0.057], ["S", 0.5237, 0.1792, 0.0003], ["S", 0.5231, 0.1786, 0.1118], ["Mo", 0.0232, 0.8454, 0.0563], ["S", 0.6925, 0.5142, 0.0025], ["S", 0.6897, 0.5122, 0.1122], ["Mo", 0.0236, 0.3455, 0.0562], ["S", 0.6902, 0.0129, 0.0004], ["S", 0.69, 0.0125, 0.1118], ["Si", 0.3303, 0.847, 0.4047], ["N", 0.4135, 0.8231, 0.4529], ["Al", 0.9219, 0.6367, 0.8176], ["N", 0.8859, 0.9342, 0.668], ["N", 0.5784, 0.7732, 0.5012], ["Si", 0.9037, 0.091, 0.8205], ["N", 0.7781, 0.6639, 0.8374], ["N", 0.8834, 0.3027, 0.5079], ["O", 0.0995, 0.7313, 0.8225], ["Al", 0.8429, 0.6913, 0.5473], ["O", 0.0702, 0.156, 0.8407], ["Si", 0.5649, 0.5742, 0.4209], ["O", 0.5903, 0.38, 0.6241], ["N", 0.5173, 0.2053, 0.3592], ["N", 0.9635, 0.9383, 0.4311], ["O", 0.6089, 0.7693, 0.6282], ["N", 0.4002, 0.5103, 0.2113], ["Si", 0.5041, 0.646, 0.251], ["O", 0.8169, 0.0287, 0.4998], ["Si", 0.2296, 0.1261, 0.3025], ["Al", 0.8251, 0.1393, 0.5471], ["N", 0.9578, 0.6797, 0.4023], ["O", 0.3402, 0.6932, 0.6455], ["O", 0.6498, 0.647, 0.2642], ["Al", 0.3981, 0.2598, 0.3857], ["Si", 0.293, 0.403, 0.2562], ["N", 0.5553, 0.8216, 0.2385], ["O", 0.589, 0.4453, 0.9009], ["N", 0.2623, 0.6076, 0.8131], ["O", 0.7125, 0.9642, 0.4231], ["Si", 0.0236, 0.3399, 0.4688], ["O", 0.0759, 0.7157, 0.6501], ["N", 0.2084, 0.1591, 0.3617], ["Si", 0.7224, 0.7786, 0.8167], ["Si", 0.9931, 0.9849, 0.6112], ["Si", 0.3048, 0.1114, 0.5722], ["Si", 0.752, 0.2788, 0.8228], ["Si", 0.9087, 0.5224, 0.4199], ["O", 0.3231, 0.2781, 0.2758], ["Al", 0.3412, 0.3813, 0.5993], ["O", 0.9781, 0.218, 0.3261], ["Al", 0.2187, 0.7225, 0.6743], ["O", 0.5391, 0.6628, 0.8216], ["N", 0.4383, 0.4955, 0.6494], ["Si", 0.8862, 0.3053, 0.3307], ["N", 0.0353, 0.4845, 0.439], ["Al", 0.1033, 0.2488, 0.3775], ["Al", 0.9313, 0.4367, 0.559], ["N", 0.1608, 0.0499, 0.6056], ["O", 0.5648, 0.3961, 0.8117], ["N", 0.3305, 0.2023, 0.4486], ["O", 0.113, 0.5491, 0.5569], ["Si", 0.3872, 0.0789, 0.4639], ["O", 0.6898, 0.9069, 0.322], ["N", 0.3756, 0.9198, 0.8144], ["O", 0.991, 0.4631, 0.3498], ["N", 0.1751, 0.3803, 0.5003], ["N", 0.5913, 0.4471, 0.7218], ["Si", 0.1311, 0.5275, 0.3873], ["N", 0.9918, 0.2006, 0.4309], ["N", 0.78, 0.935, 0.8391], ["Si", 0.9938, 0.1583, 0.2711], ["O", 0.8965, 0.2929, 0.5999], ["Al", 0.9008, 0.596, 0.6425], ["N", 0.2233, 0.7045, 0.7384], ["Si", 0.524, 0.1207, 0.5557], ["O", 0.8315, 0.0713, 0.2527], ["N", 0.5865, 0.1665, 0.8445], ["Al", 0.3849, 0.5385, 0.3557], ["Al", 0.7149, 0.2874, 0.4848], ["Al", 0.1578, 0.0314, 0.4167], ["Al", 0.606, 0.9516, 0.4827], ["N", 0.2697, 0.9532, 0.4244], ["O", 0.2113, 0.4293, 0.7371], ["N", 0.5092, 0.686, 0.3966], ["N", 0.7492, 0.6369, 0.6631], ["O", 0.725, 0.6649, 0.4323], ["Al", 0.5945, 0.879, 0.374], ["O", 0.2254, 0.6934, 0.38], ["Si", 0.7649, 0.7853, 0.636], ["O", 0.8378, 0.3199, 0.278], ["O", 0.4849, 0.4482, 0.3807], ["Si", 0.8992, 0.7573, 0.4389], ["N", 0.873, 0.2307, 0.8362], ["Si", 0.2443, 0.759, 0.7979], ["O", 0.5781, 0.0572, 0.2823], ["N", 0.9308, 0.0956, 0.7574], ["Al", 0.3173, 0.3272, 0.492], ["Si", 0.3765, 0.5521, 0.8212], ["Si", 0.5756, 0.3267, 0.7607], ["O", 0.4515, 0.1642, 0.7631], ["N", 0.3489, 0.2782, 0.5522], ["N", 0.3731, 0.5499, 0.2929], ["O", 0.8697, 0.4536, 0.68], ["O", 0.306, 0.133, 0.8391], ["O", 0.1169, 0.3072, 0.2472], ["Si", 0.6622, 0.9678, 0.2736], ["O", 0.0012, 0.4511, 0.7634], ["O", 0.3159, 0.0394, 0.2999], ["N", 0.7442, 0.3867, 0.4284], ["Si", 0.2111, 0.4835, 0.549], ["N", 0.2134, 0.4362, 0.3807], ["O", 0.6276, 0.0499, 0.5451], ["Si", 0.1722, 0.5381, 0.7583], ["Si", 0.5792, 0.4799, 0.6641], ["N", 0.7583, 0.7905, 0.7543], ["O", 0.7609, 0.2087, 0.3666], ["O", 0.4372, 0.1081, 0.6045], ["O", 0.0691, 0.063, 0.279], ["Si", 0.8597, 0.9469, 0.7267], ["Si", 0.535, 0.6172, 0.5254], ["Si", 0.4585, 0.7001, 0.456], ["N", 0.8703, 0.8303, 0.5877], ["O", 0.8097, 0.4512, 0.8466], ["Al", 0.1018, 0.2433, 0.7312], ["N", 0.3689, 0.0475, 0.5235], ["N", 0.7276, 0.3144, 0.7645], ["Si", 0.466, 0.0545, 0.3242], ["O", 0.878, 0.5979, 0.7551], ["O", 0.9251, 0.7334, 0.4941], ["N", 0.4565, 0.9265, 0.3612], ["O", 0.317, 0.3906, 0.8323], ["Si", 0.6636, 0.4354, 0.5717], ["O", 0.0408, 0.2366, 0.6735], ["N", 0.6372, 0.2935, 0.5409], ["N", 0.8487, 0.5377, 0.5795], ["N", 0.3891, 0.5692, 0.5661], ["O", 0.2173, 0.204, 0.7612], ["O", 0.1673, 0.3694, 0.5981], ["Si", 0.4446, 0.6425, 0.6258], ["O", 0.9436, 0.1058, 0.5898], ["Si", 0.8683, 0.4456, 0.7362], ["Si", 0.2264, 0.2154, 0.818], ["N", 0.6465, 0.5711, 0.5489], ["N", 0.5719, 0.1265, 0.452], ["Si", 0.6445, 0.2285, 0.3987], ["Si", 0.8768, 0.0289, 0.4453], ["Si", 0.6755, 0.4918, 0.8519], ["N", 0.4546, 0.5219, 0.4717], ["Si", 0.0124, 0.2558, 0.6205], ["Al", 0.7442, 0.6294, 0.7304], ["Si", 0.422, 0.0953, 0.8166], ["H", 0.4284, 0.4838, 0.1807], ["H", 0.8772, 0.4142, 0.2661], ["H", 0.4897, 0.8348, 0.2165], ["H", 0.7236, 0.731, 0.2786], ["H", 0.5877, 0.1129, 0.8738], ["H", 0.4691, 0.9214, 0.8143], ["H", 0.6356, 0.4931, 0.93], ["H", 0.9636, 0.3131, 0.8485]]}, "definitions": "The barrier for holes is the channel's valence edge less the insulator's, and that for electrons is the insulator's conduction edge less the channel's. By our own rule, the glass's valence edge passes over one filled level for every 20 anions, which in oxides usually puts it 0.2 to 0.7 eV under the highest, and with nitrogen can put it further. Its conduction edge passes over up to as many empty levels that are spread over fewer than ten atoms.", "notes_on_the_results": {"caveats": ["The barriers rest on the dipoles of the film's faces, which the potential and the assumed amount of hydrogen set, and the standard errors leave that out. The potential feels no long-range field, and nothing keeps a film unpolarised. So a stack's barriers are for the film's middle, between faces whose own can differ by up to 1 eV in the stacks that count. An insulator that is grown on a sheet may meet it quite differently, and its screening of the sheet's gap isn't included."]}, "run_times": ["r²SCAN and HSE06 on the channel in our DFT code, 2 runs (3 to 12 atoms): 8 to 30 s each on 16 vCPUs (AMD EPYC, Intel Xeon).", "melt, quench and vibrations of the glass with PET-MAD, 6 runs (124 atoms): 2,562 to 3,800 s each on 4 vCPUs (AMD EPYC).", "r²SCAN relaxation of the glass in our DFT code, 6 runs (124 atoms): 82 to 322 s each on 16 vCPUs (AMD EPYC, Intel Xeon).", "levels of the glass in our DFT code, once with HSE06 and twice with dielectric-dependent PBE0, 6 runs (124 atoms): 240 to 288 s each on 16 vCPUs (AMD EPYC).", "melt and quench of the film with PET-MAD, 16 runs (150 atoms): 2,241 to 3,450 s each on 4 vCPUs (AMD EPYC).", "relaxation of the sheet on the film with PET-MAD and D3, 16 runs (186 atoms): 435 to 943 s each on 4 vCPUs (AMD EPYC).", "r²SCAN+rVV10 relaxation of the stack in our DFT code, 16 runs (186 atoms): 49 to 140 s each on 16 vCPUs (AMD EPYC, Intel Xeon)."]}